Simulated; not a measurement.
{"series": "Crystals of Zn2 with 2 ligands bound by 1 C, 2 ligands bound by 1 O to 2 metal atoms", "what_changes": "the ligands, or the crystal's form", "about": "These values are gathered from the members' own records, and the series may have further members that aren't given here. A pair of members is compared in the methods that have both. The methods disagree on it if two put it in opposite orders, each by more than any stated margin, and it's otherwise too close to tell if one is within that margin. Signs are counted likewise. A percentage is null where the mean size is within the margin. Agreement between methods doesn't show that they're right.", "quantities": [{"quantity": "the static energy of sublimation, in kJ/mol", "methods_and_checks": ["Plane-wave PAW DFT in VASP 6.6.1, at 520 eV, without spin–orbit coupling. rev-vdW-DF2 relaxed the crystal, with its cell and in its starting symmetry unless a mode at Γ proved clearly unstable, and the free molecule. r²SCAN-D4, r²SCAN+rVV10 and, in all but the dearest crystals, PBE0-D4 are single points on those structures. The compound is taken to stay this crystal and to evaporate whole: melting, other crystal forms, the loss of a ligand and decomposition weren't calculated, so a value doesn't show that it can be sublimed. In a check against measurements, rev-vdW-DF2 met our marks for enthalpies and temperatures, but missed our mark for changes between like compounds. They're mostly halides, carbonyls, cyclopentadienyls and β-diketonates, with no amide or alkoxide. Some vibrations, single points and gases' shapes were redone after its first scores. On 69 measured crystals the enthalpy's mean error was 13% in rev-vdW-DF2, 13% in r²SCAN-D4, 19% in r²SCAN+rVV10 and 11% in PBE0-D4, with biases of +8%, +3%, +17% and +3%. Part of that is the measurements', as two of one compound differ by 13% on average, in the 39 that have several. In rev-vdW-DF2 the change between 92 like pairs was off by 14 kJ/mol (81% of its mean size), with the right sign in 40 of the 53 changes of 10 kJ/mol or more. On 29, the kelvins at which a measured pressure is reached were off by 8%, 12%, 8% and 12%, in that order of methods, and the pressures by a mean 1.0, 1.6, 1.0 and 1.7 powers of ten. For the 16 metal-organics, hypothetical packings included, log10 of the calculated pressure over the measured one averaged +1.2, +1.9, +0.1 and +2.4, and 9 M(acac)3's entropies of sublimation were 12 to 20% too high, which r²SCAN+rVV10's high enthalpies offset. Hypothetical packings were off by 24% in 25 enthalpies and 15% in 6 temperatures, in rev-vdW-DF2. The worst temperature, ZrBr4's, was off by -44%."], "members": [{"member": "Zn2(C9H18NO)2(Et)2 (C9H18NO is CC1(C)CCCC(C)(C)N1[O-]; Et is C[CH2-]) in C2/c, COD 4084687", "rev-vdW-DF2": 149.9, "r²SCAN-D4": 129.2, "r²SCAN+rVV10": 151.9, "PBE0-D4": 122.7}, {"member": "Zn2(C9H18NO)2(Et)2 (C9H18NO is CC1(C)CCCC(C)(C)N1[O-]; Et is C[CH2-]) in P-1, COD 4108987", "note": "Free ZnC11H23NO (the monomer) has 1 mode under 15 cm⁻¹ in size. Unless it's only a group's turning, such a mode swings too far in the harmonic model, and each may overstate the pressure two to four times.", "rev-vdW-DF2": 148.0, "r²SCAN-D4": 126.1, "r²SCAN+rVV10": 148.7, "PBE0-D4": 120.5}], "agreement": {"margin": 2.0, "all methods": {"on_each_member's_sign": {"agree": 2, "disagree": 0}, "on_each_pair's_order": {"agree": 0, "disagree": 0, "too_close_to_tell": 1}}, "r²SCAN-D4 against rev-vdW-DF2": {"on_each_member's_sign": {"agree": 2, "disagree": 0}, "on_each_pair's_order": {"agree": 0, "disagree": 0, "too_close_to_tell": 1}, "mean_difference": -21.3, "mean_absolute_difference_as_percent_of_the_mean_size": 14.3, "mean_absolute_difference_in_changes_between_members_as_percent_of_their_mean_size": null}, "r²SCAN+rVV10 against rev-vdW-DF2": {"on_each_member's_sign": {"agree": 2, "disagree": 0}, "on_each_pair's_order": {"agree": 0, "disagree": 0, "too_close_to_tell": 1}, "mean_difference": 1.35, "mean_absolute_difference_as_percent_of_the_mean_size": 0.9, "mean_absolute_difference_in_changes_between_members_as_percent_of_their_mean_size": null}, "PBE0-D4 against rev-vdW-DF2": {"on_each_member's_sign": {"agree": 2, "disagree": 0}, "on_each_pair's_order": {"agree": 0, "disagree": 0, "too_close_to_tell": 1}, "mean_difference": -27.4, "mean_absolute_difference_as_percent_of_the_mean_size": 18.4, "mean_absolute_difference_in_changes_between_members_as_percent_of_their_mean_size": null}}}]}